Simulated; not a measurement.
{"formula": "NaCeTi2O6", "space_group": "Pmn2_1", "property": "altermagnetism and spin splitting", "method": {"name": "r²SCAN+U (U = 1 eV on Ce and 1.4 eV on Ti)", "program": "dft", "known_error": "Its classing of a given order agreed with a second analysis for all 137 antiferromagnets in our tests, and r²SCAN overstated the largest splitting by 40% in the one metal that we set against photoemission (Yang et al., arXiv:2405.12575)."}, "notes": ["These values belong to the calculated collinear order, which may well not be the real one, and another order would have others.", "In the calculated order, spins are opposed in all of the Ce–Ce pairs at 5.27 Å and in none at 5.42 Å. The real crystal's pattern can be another.", "The remaining notes are on the crystal's structure and ground state.", "In our tests on UO₂, CeO₂ and CeF₃, the gap in r²SCAN+U was about 1 to 3 eV too narrow (against the measured gaps in Chen and Kaltsoyannis, J. Phys. Chem. C 126, 11426, 2022; Lukens et al., Chemical Science, 2023; and Itoh et al., Journal of Luminescence, 2009).", "r²SCAN+U can choose the wrong magnetic order, or give one to a crystal that really has none."], "caution": "Some of these results are doubtful; see the notes after them.", "values": {"is_altermagnet": true, "largest_spin_moment_within_a_sphere_μB": 0.89, "wave_type": "d", "mean_splitting_in_the_top_1_eV_of_filled_states_eV": 0.001, "mean_splitting_in_the_bottom_1_eV_of_empty_states_eV": 0.009, "largest_splitting_in_those_filled_states_eV": 0.008, "is_clearly_below_other_sorts_of_order": false, "best_other_order_less_best_altermagnet_meV_per_magnetic_atom": -0.1}, "structure": {"cell": {"a": 7.694, "b": 5.466, "c": 5.424}, "sites": [["Na", "2a", 0, 0.2249, 0], ["Ce", "2a", 0, 0.7168, 0.4895], ["Ti", "4b", 0.2487, 0.2459, 0.4937], ["O", "2a", 0, 0.261, 0.5623], ["O", "2a", 0, 0.7629, 0.9279], ["O", "4b", 0.2142, 0.9646, 0.283], ["O", "4b", 0.2161, 0.4691, 0.2176]], "relaxed_in": "r²SCAN+U (U = 1 eV on Ce and 1.4 eV on Ti)", "starting_structure": "a guess, made by putting other elements into another crystal's structure, and relaxing or resizing it with learned potentials"}, "ground_state": {"method": "r²SCAN+U", "program": "dft", "energy_above_hull_meV_per_atom": 0, "magnetic_order": "antiferromagnetic", "kind_of_order_is_decided_in_this_method": false}, "notes_on_the_results": {"notes": ["It is an altermagnet, of d-wave type. No translation or inversion takes one spin's atoms to the other's, but a twofold screw rotation does. So the two spins' bands are split, with a sign that changes across two surfaces through Γ. Of the orders that were searched, the best that isn't an altermagnet lies within 1 meV per Ce of it, which is too close to rank. That compares the best order of each sort on the structure and k-points of the search's rougher runs, and so leaves out what each gains by relaxing. An order that alternates from cell to cell is no altermagnet. For each of the 7 distinct ways to double the cell, the one that is most like this order was also run, with no atom moved from this order's own relaxed structure. The lowest of those, which alternates across the (101) planes, lies within 1 meV per Ce of it, which is too close to rank. The energy that is given for the best other order counts the lowest of the doubled cells too.", "The splittings leave out spin–orbit coupling, and are between each band and the same band of the other spin at its k-point. A mean splitting is over a mesh of 1,009 k-points that is skewed to keep off the planes where symmetry allows no splitting. The largest splitting found in the top 1 eV of the filled states is 0.008 eV, between −0.04 and −0.04 eV from the valence top, at a point near k = (0, 0.29, 0.29). Bands are paired in order of energy, which understates a splitting where they cross. Here k is in the reciprocal axes of the conventional cell.", "The remaining notes are on the crystal's structure and ground state.", "The magnetic order is undecided, since the lowest states are too close to rank with confidence.", "The gap depends on the order: in r²SCAN+U and on the same k-points, another state, with a net moment of 1.0 μB per formula unit, has a gap that is 0.11 eV narrower."]}, "run_times": {"this_property": ["r²SCAN+U single point with band energies (20 atoms, 200 k-points, bands at 504 k-points, spin-polarised): 4.2 min on 16 vCPUs (Intel Xeon).", "r²SCAN+U single point, 8 runs (spin-polarised): from 51 s (20 atoms, 128 k-points) to 2.9 min (40 atoms, 4×4×4 k-mesh) on 16 vCPUs (Intel Xeon), summing to 15 min.", "Together these used 5.2 vCPU-hours."]}}